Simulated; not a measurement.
{"formula": "Ag2In2GeSe6", "space_group": "Cc", "property": "effective masses", "method": {"name": "r²SCAN+rVV10 without spin–orbit coupling or phonons, as the bare bands' conductivity masses, averaged over each edge's carriers at 300 K", "program": "The DFT code and BoltzTraP2 26.3.1"}, "notes": ["A carrier's mass is the harmonic mean over directions.", "The distance to the next band is the least at one k-point, among the states within 0.1 eV of the edge.", "The remaining notes are on the crystal's structure and ground state.", "r²SCAN+rVV10 puts Cu's and Ag's filled d levels too high, so such a compound's gap is typically 0.6 to 1.1 eV too narrow, and can close."], "caution": "Some of these results are doubtful; see the notes after them.", "structure": {"cell": {"a": 12.758, "b": 7.512, "c": 12.707, "beta": 109.69}, "sites": [["Ag", "4a", 0, 0.0906, 0], ["Ag", "4a", 0.2044, 0.2883, 0.6659], ["In", "4a", 0.0231, 0.4051, 0.3102], ["In", "4a", 0.3406, 0.0632, 0.0084], ["Ge", "4a", 0.2747, 0.2364, 0.2502], ["Se", "4a", 0.0135, 0.2612, 0.4942], ["Se", "4a", 0.1953, 0.0082, 0.8072], ["Se", "4a", 0.1967, 0.2666, 0.0567], ["Se", "4a", 0.2305, 0.4863, 0.3374], ["Se", "4a", 0.3941, 0.2347, 0.6217], ["Se", "4a", 0.4674, 0.2455, 0.2949]], "relaxed_in": "r²SCAN+rVV10", "starting_structure": "a measured one from the Crystallography Open Database"}, "values": {"electron_mass_mₑ": 0.19, "electron_masses_by_direction_mₑ": {"at 6° from [10−1]": 0.17, "at 7° from [101]": 0.2, "along b": 0.21}, "electron_density_of_states_mass_mₑ": 0.18, "effective_density_of_conduction_states_at_300_K_per_cm3": 1.9e+18, "conduction_bottom_at": "Γ", "distance_to_the_next_conduction_band_eV": 0.58, "hole_mass_mₑ": 1.2, "hole_masses_by_direction_mₑ": {"along c": 0.88, "along b": 0.93, "normal to the bc plane": 3.2}, "hole_density_of_states_mass_mₑ": 1.2, "effective_density_of_valence_states_at_300_K_per_cm3": 3.4e+19, "valence_top_at": "Γ", "distance_to_the_next_valence_band_eV": 0.07}, "ground_state": {"method": "r²SCAN+rVV10", "program": "dft", "energy_above_hull_meV_per_atom": 7, "magnetic_order": "none"}, "notes_on_the_results": {"notes": ["The gap of these bands, 0.77 eV, is well under HSE06's with spin–orbit coupling, 1.34, so a light band's mass is probably too light."], "on_the_method": {"known_error": "These bands' gap is far from HSE06's, which our tests don't cover, and a light band's mass can then be off by a factor of two or more."}}, "run_times": {"this_property": ["r²SCAN+rVV10 single point with band energies, 6 runs (22 atoms, 48 k-points): from 33 s (bands at 32 k-points) to 3.2 min (bands at 266 k-points) on 16 vCPUs (AMD EPYC), summing to 13 min.", "BoltzTraP2, band interpolation and Boltzmann transport (22 atoms, 7 bands, 594 irreducible k-points): 12 s on 4 vCPUs (AMD EPYC).", "Together these used 3.4 vCPU-hours."]}}